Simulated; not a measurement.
{"formula": "Yb2Ti2O7", "space_group": "Fd-3m", "property": "magnetic ordering temperature, exchange couplings and magnons", "method": {"name": "r²SCAN fit to collinear orders' energies, with a classical Monte Carlo", "program": "The DFT code and UppASD 6.0.2", "known_error": "Our tests had too few crystals with such spins to give its error."}, "notes": ["These values belong to the calculated collinear order, which may well not be the real one, and another order would have others.", "The couplings are from the energies of collinear orders, with the relaxed crystal held. 10 runs were made, in cells of up to 44 atoms. The k-meshes have 32 to 64 points.", "The Curie–Weiss temperature is much rougher than an ordering temperature, and can have the wrong sign where couplings compete.", "With the same couplings, quantum spins S would have mean-field and Curie–Weiss temperatures (S + 1)/S times as large as these classical ones.", "The remaining notes are on the crystal's structure and ground state.", "r²SCAN binds trivalent Yb too weakly, by about 0.6 eV for each Yb atom beyond its usual error, and divalent YbCl₂ by 0.4, in our tests against measurement. It also puts Yb's filled 4f levels too high, which narrows the gap of a compound of divalent Yb or closes it.", "Beside the open 4f shell of trivalent Ce, Eu or Yb, the gap in r²SCAN usually opens at the 4f levels, and was 4 to 8 times too narrow in our tests on five oxides.", "With spin–orbit coupling a gap in r²SCAN is usually too narrow, so it needn't be nearer the real one than the gap without.", "r²SCAN can choose the wrong magnetic order, or give one to a crystal that really has none."], "caution": "Some of these results are doubtful; see the notes after them.", "values": {"curie_temperature_K": null}, "structure": {"origin_choice": 2, "cell": {"a": 10.016}, "sites": [["Yb", "16c", 0, 0, 0], ["Ti", "16d", 0.5, 0.5, 0.5], ["O", "8a", 0.125, 0.125, 0.125], ["O", "48f", 0.4185, 0.125, 0.125]], "relaxed_in": "r²SCAN", "starting_structure": "a measured one from the Crystallography Open Database"}, "measured": ["The measured magnetic order is ferromagnetic, in a splayed, ice-like pattern, at 0.1 K, by neutron diffraction, on a powder (Gaudet et al., arXiv:1601.05139, 2016).", "The measured Curie temperature is 0.265 K, by heat capacity, on a powder (quoted by Ross et al., arXiv:1208.2281, 2012).", "A real order can be non-collinear, or repeat over a longer distance than any of the few arrangements that are calculated."], "ground_state": {"method": "r²SCAN", "program": "dft", "energy_above_hull_meV_per_atom": 0, "magnetic_order": "ferromagnetic", "kind_of_order_is_decided_in_this_method": false}, "notes_on_the_results": {"notes": ["Because of the f moments of Yb, none of the figures below is given as a value.", "They are fitted to E = −Σ J e·e over pairs of unit vectors, so a positive J favours parallel spins. There are 4 couplings, out to 7.1 Å, which take in those of longer bonds. The fit misses the energies by 0.00 meV per spin, where those energies span 1.4 meV per spin. The spins are Yb 1.0 μB, by the orders' net moments. Spin–orbit coupling is left out, and the functional describes the f moments of Yb badly, so what follows may be far from the truth.", "The chief couplings in meV, each with the first atom's number of such neighbours: Yb–Yb +0.32 (6 at 3.54 Å), +0.01 (12 at 6.13 Å), −0.03 (6 at 7.08 Å), +0.01 (6 at 7.08 Å).", "All of one atom's couplings add up to: Yb +1.95 meV.", "In the model this order is stable against every small turn, so no spiral, canting or other order lies lower.", "In a classical Monte Carlo (UppASD) it orders at 4.8 K, against 7.5 K in mean field. The Curie–Weiss temperature is +7.5 K.", "Magnons, by UppASD's linear spin-wave theory without anisotropy: their band is 5.5 meV wide, and the stiffness D of ħω = Dq² is 7.6 meV Å². That is an exchange stiffness A of 0.05 pJ/m.", "The remaining notes are on the crystal's structure and ground state.", "The magnetic order is undecided, since the lowest states are too close to rank with confidence.", "The gap depends on the order: in r²SCAN and on the same k-points, another state, with opposed spins and no net moment, has a gap that is 0.08 eV wider."]}, "run_times": {"this_property": ["r²SCAN single point, 3 runs (22 atoms, 4×4×4 k-mesh, spin-polarised): 37 s to 1.9 min each on 4 vCPUs (AMD EPYC), summing to 3.6 min.", "r²SCAN single point, 7 runs (44 atoms, spin-polarised): from 62 s to 3.3 min (both of those: 32 k-points) on 16 vCPUs, summing to 12 min.", "UppASD, classical Heisenberg Monte Carlo temperature scan with the model's ground state and spin waves (4 spins and 60 couplings per cell, supercells of some thousands of spins): 15 s on 16 vCPUs (Intel Xeon).", "Together these used 3.6 vCPU-hours."]}}